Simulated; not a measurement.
{"formula": "La2AgAl3", "space_group": "Cm", "property": "electric field gradients and quadrupole couplings", "method": {"name": "r²SCAN", "program": "dft", "known_error": "In our tests on 74 crystals, 83 quadrupole couplings of various elements lay typically 10% from the measured ones, and within 25% four times in five, though small ones can be far off."}, "notes": ["The gradients are for atoms at rest. Vzz is the tensor's principal value of largest size. A coupling is the size of eQVzz/h, for the isotope's tabulated quadrupole moment Q (Stone, IAEA, INDC(NDS)-0833, 2021). A site's number counts its element's sites in the structure's order."], "caution": "Some of these results are doubtful; see the notes after them.", "values": {"sites": {"La1": {"Vzz_1e21_V_per_m2": 9.28, "asymmetry": 0.47, "isotope": "139La", "quadrupole_coupling_size_MHz": 46.2, "highest_NQR_line_MHz": 9.68}, "La2": {"Vzz_1e21_V_per_m2": 10.0, "asymmetry": 0.21, "isotope": "139La", "quadrupole_coupling_size_MHz": 50.0, "highest_NQR_line_MHz": 10.7}, "Ag": {"Vzz_1e21_V_per_m2": 4.95, "asymmetry": 0.74}, "Al1": {"Vzz_1e21_V_per_m2": -0.81, "asymmetry": 0.41, "Vzz_axis": "at 27° to its shortest bond (to Al)", "isotope": "27Al", "quadrupole_coupling_size_MHz": 2.87, "highest_NQR_line_MHz": 0.834}, "Al2": {"Vzz_1e21_V_per_m2": -0.78, "asymmetry": 0.25, "Vzz_axis": "at 21° to its shortest bond (to Ag)", "isotope": "27Al", "quadrupole_coupling_size_MHz": 2.77, "highest_NQR_line_MHz": 0.822}, "Al3": {"Vzz_1e21_V_per_m2": 1.51, "asymmetry": 0.1, "Vzz_axis": "at 51° to its shortest bond (to Al)", "isotope": "27Al", "quadrupole_coupling_size_MHz": 5.37, "highest_NQR_line_MHz": 1.61}}}, "structure": {"cell": {"a": 10.868, "b": 4.747, "c": 7.797, "beta": 134.23}, "sites": [["La", "2a", 0, 0, 0], ["La", "2a", 0.0878, 0, 0.5907], ["Ag", "2a", 0.3789, 0, 0.5715], ["Al", "2a", 0.3815, 0, 0.1896], ["Al", "2a", 0.7063, 0, 0.0183], ["Al", "2a", 0.7051, 0, 0.3918]], "relaxed_in": "r²SCAN", "starting_structure": "a guess, made by putting other elements into another crystal's structure, and relaxing or resizing it with learned potentials"}, "ground_state": {"method": "r²SCAN", "program": "dft", "energy_above_hull_meV_per_atom": 13, "magnetic_order": "none"}, "notes_on_the_results": {"notes": ["By Löwdin's projections, Al1's p orbital along the axis of Vzz holds 0.79 electrons, and the two across it 0.79 each on average; Al2's p orbital along the axis of Vzz holds 0.84 electrons, and the two across it 0.74 each on average; Al3's p orbital along the axis of Vzz holds 0.69 electrons, and the two across it 0.85 each on average. These counts move charge from anions to cations, so they compare only between sites with like neighbours, and to about 0.03 electron. In our tests an imbalance of under 0.2 electron followed the gradient poorly.", "At La1, La2 and Ag, a coarser mesh of k-points may change the gradient by up to a quarter, or by 0.04 × 10²¹ V/m² where it is small.", "The remaining notes are on the crystal's structure and ground state.", "Learned potentials relaxed some other structures of this formula and put them higher, and DFT didn't calculate them, so one may still be lower."]}, "run_times": {"this_property": ["r²SCAN single point with electric field gradients, 2 runs (6 atoms): 15 s (1,296 k-points) and 28 s (2,916 k-points) on 16 vCPUs (AMD EPYC).", "r²SCAN single point (6 atoms, 672 k-points): 54 s on 4 vCPUs (Intel Xeon).", "Together these used 15 vCPU-minutes."]}}